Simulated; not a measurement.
{"formula": "Ag3Ga3SiSe8", "space_group": "P-4", "property": "dielectric response", "method": {"name": "r²SCAN perturbation theory for the field, and r²SCAN+rVV10 finite displacements for the vibrations, at 0 K", "program": "dft", "known_error": "In our tests against measurements, in r²SCAN, electronic permittivities over 5, in transition metals' compounds, were typically 16% too high (12 crystals), and static ones under 20 in those compounds were 13% off (10, mostly measured at room temperature)."}, "notes": ["In our tests on crystals that have gaps under 1.5 eV and no Pb or Bi, the electronic permittivity was up to 40% off.", "The indices and the reflectance, at normal incidence, hold well below the gap and above the vibrations, and the polarisability is by Clausius and Mossotti's relation. A single permittivity is a mean over directions, and the single index and the reflectance follow from the mean electronic permittivity. The principal indices are listed lowest first, and the birefringence is their spread.", "Tensors have x along a and y in the plane of a and b, and a Born tensor is that of the atom at its site's listed position, with a row for each direction of the field. An element's sites are numbered in the structure's order.", "The listed frequencies are harmonic, at Γ and transverse, with each degenerate set given once. Stability away from Γ wasn't calculated.", "The static permittivity is for a cell that keeps its shape, so it leaves out any part from a piezoelectric strain.", "The remaining notes are on the crystal's structure and ground state.", "r²SCAN+rVV10 puts Cu's and Ag's filled d levels too high, so such a compound's gap is typically 0.6 to 1.1 eV too narrow, and can close."], "values": {"static_permittivity": 9.69, "electronic_permittivity": 7.08, "ionic_permittivity": 2.61, "refractive_index": 2.66, "principal_refractive_indices": [2.634, 2.673, 2.673], "birefringence": 0.039, "reflectance_below_the_gap": 0.206, "electronic_polarisability_Å3_per_formula_unit": 59.3, "static_permittivity_tensor": [[9.75, 0, 0], [0, 9.75, 0], [0, 0, 9.56]], "electronic_permittivity_tensor": [[7.15, 0, 0], [0, 7.15, 0], [0, 0, 6.94]], "born_charges_e": [{"site": "Ag1", "mean": 1.13, "tensor": [[1.23, -0.1, 0], [0.1, 1.23, 0], [0, 0, 0.92]]}, {"site": "Ag2", "mean": 1.13, "tensor": [[1.12, 0, 0], [-0.05, 1.31, 0], [0, 0, 0.95]]}, {"site": "Ga1", "mean": 2.68, "tensor": [[2.68, -0.25, 0], [0.25, 2.68, 0], [0, 0, 2.69]]}, {"site": "Ga2", "mean": 2.72, "tensor": [[2.43, 0.77, 0], [-0.32, 2.93, 0], [0, 0, 2.8]]}, {"site": "Si", "mean": 2.74, "tensor": [[2.69, -0.7, 0], [0.7, 2.69, 0], [0, 0, 2.84]]}, {"site": "Se1", "mean": -1.71, "tensor": [[-1.4, 0.03, -0.09], [0.01, -2.0, -0.77], [-0.41, -0.8, -1.72]]}, {"site": "Se2", "mean": -1.86, "tensor": [[-2.12, -0.04, -0.7], [0.03, -1.69, 0.03], [-0.62, -0.02, -1.77]]}], "infrared_active_frequencies_cm-1": [22, 37, 49, 60, 62, 75, 101, 117, 133, 136, 154, 155, 160, 165, 198, 242, 245, 246, 250, 254, 365, 431], "permittivity_that_each_adds": [0.03, 0.11, 0.0, 0.01, 0.15, 0.07, 0.07, 0.05, 0.03, 0.06, 0.32, 0.13, 0.1, 0.01, 0.01, 0.42, 0.43, 0.1, 0.25, 0.01, 0.1, 0.16], "other_optical_frequencies_cm-1": [49, 96, 142, 157, 177, 195, 218, 259], "highest_polar_longitudinal_frequency_cm-1": 439}, "structure": {"cell": {"a": 5.967, "c": 10.415}, "sites": [["Ag", "1a", 0, 0, 0], ["Ag", "2g", 0, 0.5, 0.2648], ["Ga", "1c", 0.5, 0.5, 0], ["Ga", "2g", 0, 0.5, 0.7375], ["Si", "1b", 0, 0, 0.5], ["Se", "4h", 0.2226, 0.2548, 0.6032], ["Se", "4h", 0.2504, 0.7192, 0.8683]], "relaxed_in": "r²SCAN+rVV10", "starting_structure": "a guess, made by putting other elements into another crystal's structure, and relaxing or resizing it with learned potentials"}, "ground_state": {"method": "r²SCAN+rVV10", "program": "dft", "energy_above_hull_meV_per_atom": 3, "magnetic_order": "none"}, "notes_on_the_results": {"notes": ["Of the 2.61 that the ions add to the mean permittivity, 0.43 comes from the vibration at 245 cm⁻¹ (kinetic energy 54% Se and 46% Ga), 0.42 from that at 242 cm⁻¹ (53% Ga and 47% Se) and 0.32 from that at 154 cm⁻¹ (72% Se and 19% Ag). The lowest vibration that adds 0.1 or more is at 37 cm⁻¹ (56% Ag and 38% Se), and adds 0.11. The polar vibrations' mean frequency, weighted by what each adds and taken over inverse squares, is 115 cm⁻¹. That leaves out those under 37 cm⁻¹, which together add only 0.03.", "The lowest optical vibration's kinetic energy is 66% Ag and 32% Se, and the highest one's 83% Si and 15% Se."]}, "run_times": {"this_property": ["r²SCAN+rVV10 finite-difference Γ-point phonons with their ground state (15 atoms, 75 k-points): 7.9 min on 16 vCPUs (Intel Xeon).", "r²SCAN DFPT permittivity and Born charges with their ground state (15 atoms, 75 k-points, further k-points of its own for the field's response): 93 s on 16 vCPUs (Intel Xeon).", "Together these used 2.5 vCPU-hours."]}}